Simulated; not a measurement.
{"formula": "Li2HfO3", "space_group": "C2/c", "property": "point defect", "of": {"defect": "C on O's site", "site": ["O", "8f", 0.2298, 0.4243, 0.5135]}, "method": {"name": "r²SCAN supercell at one k-point, searched from several starting structures in PBEsol, corrected for its size, and set against HSE06's band edges", "program": "VASP 6.6.1, with our DFT code for the band edges and the permittivity, and pydefect 0.10.1 for the correction", "known_error": "Twenty-four acceptors' levels were 0.26 eV from measured ones on average, and mostly too deep, and localised holes were up to 0.8 eV too deep; formation energies were 0.5 eV off for Schottky and Frenkel pairs, nearly all in halides, and a like calculation of neutral oxygen vacancies was 0.8 eV off."}, "notes": ["The remaining notes are on the crystal's structure and ground state.", "The gap in r²SCAN is typically 20 to 30% too narrow, by our tests."], "caution": "Some of these results are doubtful; see the notes after them.", "values": {"host_band_gap_eV": 6.02, "stable_charges": [4, 2, 0, -1, -2], "further_charges_may_be_stable": true, "transition_levels": [{"charges": "+4/+2", "above_valence_band_eV": 2.73, "below_conduction_band_eV": 3.29}, {"charges": "+2/0", "above_valence_band_eV": 2.76, "below_conduction_band_eV": 3.26}, {"charges": "0/-1", "above_valence_band_eV": null, "below_conduction_band_eV": null}, {"charges": "-1/-2", "above_valence_band_eV": 3.75, "below_conduction_band_eV": 2.26, "kind": "hole localised at the defect"}], "formation_energy_with_fermi_level_at_valence_band_top_eV": {"+4": -6.6, "+3": -3.77, "+2": -1.14, "+1": 2.28, "0": 4.38, "-1": 7.73, "-2": 11.49}, "formation_energy_with_fermi_level_in_mid_gap_eV": 4.38, "growth_for_these_energies": {"favours_the_defect": "most", "chemical_potentials_from_elements_at_0_K_eV": {"C": 0.0, "O": -4.83}, "in_equilibrium_with": ["elemental C", "solid Li₆Hf₂O₇ from the Materials Project", "solid HfC from the Materials Project"]}, "unpaired_electrons": {"+4": 0, "+2": 2, "0": 2, "-1": 1, "-2": 0}, "capture_of_a_carrier": {"charge_before": 4, "captures": "electron", "zero_phonon_line_eV": 3.19, "relaxation_energy_eV": 1.48, "mean_phonon_energy_meV": 100, "huang_rhys_factor": 14.8, "classical_barrier_to_nonradiative_capture_eV": 0.5, "emission_peak_if_radiative_eV": 1.72, "emission_width_at_300_K_eV": 0.92}}, "structure": {"cell": {"a": 5.363, "b": 8.967, "c": 5.359, "beta": 112.29}, "sites": [["Li", "4e", 0, 0.2407, 0.25], ["Li", "4e", 0, 0.9249, 0.25], ["Hf", "4e", 0, 0.5913, 0.25], ["O", "4c", 0.25, 0.25, 0], ["O", "8f", 0.2298, 0.4243, 0.5135]], "relaxed_in": "r²SCAN", "starting_structure": "a calculated one from the Materials Cloud three-dimensional crystals database, as copied in the data set Massive Atomic Diversity"}, "ground_state": {"method": "r²SCAN", "program": "our DFT code", "energy_above_hull_meV_per_atom": 0, "magnetic_order": "none"}, "notes_on_the_results": {"notes": ["Charges from +4 to −2 were calculated, in a supercell of 96 atoms whose images lie 10.7 Å apart. There, at one mean-value k-point, away from Γ, VASP relaxed 27 defect structures with PBEsol, and then, with r²SCAN, the best at each charge that the defect held. A relaxation stops, often at its first step in the second functional, once it is predicted to gain under 4 meV more in the first or 8 meV in the second, and that gain is counted. One that runs out of steps may have up to 50 meV left. The size correction (after Kumagai and Oba) uses a static permittivity of 19 to 47 by axis. Of two sites it is on the one that is lowest at a charge of −2, by 0.14 eV in PBEsol. Its other charges were started only there, and on another site its levels may differ.", "Aligned by the mean electrostatic potential, HSE06's valence-band top lies 0.75 eV below r²SCAN's, and its conduction-band bottom 0.30 eV above r²SCAN's, whose gap is 4.97 eV with the supercell's settings. These values leave out spin–orbit coupling, which narrows the ground state's gap by 0.02 eV. Unless it is said below, a deep level stays put while those edges move, so its depth changes by that edge's shift.", "The level (+4/+2) takes more than one electron at once, but there the charge +3 lies 0.09 eV higher, so near that a negative U isn't shown. The level (+2/0) takes more than one electron at once (negative U), and there the charge +1 lies 0.66 eV higher. The level (0/−1) isn't settled, since if the localised hole comes out too deep, it comes out too near the valence band. The crossing (0/−2) doesn't depend on that, and lies 3.55 eV above the valence-band top. At the level (−1/−2) the hole is localised on and around one C (one with 2 Hf and 4 Li neighbours). Its energy is taken from the orbital that it empties, in the distorted cell with that orbital filled, since r²SCAN would spread it out, and moves with the valence-band top from r²SCAN to HSE06.", "At a charge of −2, it has 2 Hf at 2.02 Å and 4 Li at 2.07 to 2.16 Å, where O had 4 Li at 2.03 to 2.38 Å and 2 Hf at 2.09 Å. At a charge of 0, with two unpaired electrons and 64% of the atoms' spin on one C, it has 4 Li at 2.16 to 2.30 Å and 2 Hf at 2.25 Å, where O had 4 Li at 2.03 to 2.38 Å and 2 Hf at 2.09 Å. At a charge of +2, with two unpaired electrons and 62% of the atoms' spin on one C, it has 1 O at 1.37 Å and 2 Li at 2.12 to 2.24 Å, where O had 4 Li at 2.03 to 2.38 Å and 2 Hf at 2.09 Å (of which 2 Li are now 2.39 to 2.63 Å away and 2 Hf are now 2.41 to 2.79 Å away), and lies 0.8 Å off the site, and one O atom has moved 1.0 Å towards the defect's site. At a charge of +4, it has 2 O at 1.33 Å and 2 Li at 2.15 to 2.31 Å, where O had 4 Li at 2.03 to 2.38 Å and 2 Hf at 2.09 Å (of which 2 Li are now 2.42 to 3.21 Å away and 2 Hf are now 3.00 to 3.68 Å away), and lies 1.6 Å off the site, and one Li atom has moved 0.8 Å away from the defect's site. At a charge of −1 the defect has the localised hole. 39% of its orbital is on one C, with 40% in all on two Hf nearby. The C's 2 bonds to Hf, of 2.02 Å, lengthen by between 0.00 and 0.13 Å, and its 4 bonds to Li, of 2.07 to 2.16 Å, lengthen by between 0.02 and 0.17 Å.", "At a charge of +4 the defect can capture an electron from the conduction-band bottom, which frees 3.19 eV. The atoms then move, by 2.9 amu^½ Å in mass-weighted distance, and give 1.48 eV to phonons, so the emission peaks at 1.72 eV. Of that relaxation, 0.48 eV is the correction for the cell's size, mostly for the ions' polarisation beyond it. The motion and its forces are only those within the cell. By the forces that set off that motion, the phonons' mean energy is 100 meV, and so the Huang–Rhys factor is 15. That makes the band 0.91 eV wide at half its height in the cold, and 0.92 eV at 300 K. The two states' parabolas cross 0.50 eV up, which is the classical barrier to capture without light. Any error in HSE06's gap passes into these energies. This capture is at the level (+4/+3), 2.82 eV above the valence-band top and 3.19 eV below the conduction-band bottom. That isn't among the levels above, since the state at a charge of +3 misses being stable by 0.09 eV where it comes nearest. In that state, with one unpaired electron and 66% of the atoms' spin on one C, it has 2 O at 1.45 Å and 2 Li at 2.04 to 2.22 Å, where O had 4 Li at 2.03 to 2.38 Å and 2 Hf at 2.09 Å (of which 2 Li are now 2.35 to 3.07 Å away and 2 Hf are now 2.77 to 3.50 Å away), and lies 1.4 Å off the site, and one O atom has moved 0.8 Å towards the defect's site. Stiff modes rule the phonons' mean energy, so the Huang–Rhys factor is a lower bound. The electron is taken from its band's edge, though by this method it first traps itself in this crystal, by 0.32 eV, which would lower the zero-phonon line by as much. In our tests in GaN, this method's emission peaks were 0.15 to 0.9 eV too low.", "By this method a hole also traps itself in the perfect crystal, by 0.77 eV, so no more than the rest of its depth binds it to the defect.", "These numbers aren't settled, and are only for information. Counted from the valence-band top, the runs put the level (0/−1) at 3.36 eV.", "O₂ is taken as no richer than at 1000 K and 1 bar, and all else is at 0 K. With the Fermi level less than 1.65 eV above the valence-band top, or less than 0.27 eV below the conduction-band bottom, its energy is below zero, so it would form until it had pushed the Fermi level back.", "The charge −1 is stable by only 0.20 eV, which is within this method's error, so it may not be stable at all. No charge more positive than +4 was calculated, though it may reach one, so a level may be missing, and the formation energy too high. Each charge's spin was chosen at a k-point that splits degenerate levels, and in PBEsol unless another came close there, so a higher one may be the true one. Only the nearest neighbours are listed, so longer bonds may be left out. HSE06 often makes so wide a gap too narrow, by a few tenths of an eV or, in the widest, by over 2 eV, so levels may lie further from one edge or both than is given, and one just inside the true gap may be missed. The edges' error also passes into the formation energies of charged states, and of those with a shallow or localised carrier."]}, "run_times": {"this_property": ["Our DFT code, r²SCAN single point (12 atoms, 84 k-points): 6 s on 4 vCPUs (Intel Xeon 6975P-C).", "Our DFT code, HSE06 single point with band energies (12 atoms, 60 k-points, bands at 3 k-points): 42 s on 16 vCPUs (Intel Xeon).", "Our DFT code, r²SCAN single point with band energies (12 atoms, 180 k-points, bands at 4 k-points): 26 s on 4 vCPUs (Intel Xeon 6975P-C).", "Our DFT code, r²SCAN DFPT Γ-point phonons, permittivity and Born charges with their ground state (12 atoms, 84 k-points, further k-points of its own for the field's response): 33 s on 4 vCPUs (AMD EPYC 9R45).", "pydefect, finite-size charge corrections, 36 runs: 2 to 6 s each on 4 vCPUs, summing to 1.7 min.", "Its runs, timed or not, include those on the perfect crystal, and any on an element, but not those behind its hull of competing phases."]}}